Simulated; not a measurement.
{"formula": "Tl2Hg3Te4", "space_group": "C2/c", "property": "relaxed structure and ground state", "method": {"name": "B3LYP", "program": "dft", "in_general": "The crystal is relaxed with density functional theory in a plane-wave PAW code, using B3LYP, a hybrid functional that was fitted to molecules, with a fifth of exact exchange, with spin. DFT starts from a learned potential's guess (PET-MAD or PET-OMat) where that lies near the starting structure, and from the starting structure too where the guess goes far. A few collinear magnetic orders are tried wherever a moment survives, and the relaxation keeps the starting symmetry unless such an order lowers it. All this is at 0 K, for perfectly ordered crystals, without zero-point energy, spin–orbit coupling, a Hubbard U or long-range dispersion forces. Here r²SCAN relaxes each crystal first and searches its magnetic orders. B3LYP then relaxes it again on a coarser k-mesh, and its energy is corrected to the usual mesh by the change that r²SCAN shows between the two. In HSE06, where we tested it, that leaves an error of about 2 meV per atom in an insulator, and up to 20 in a metal. Where both functionals give a crystal no moments and a gap of over 0.15 eV, and r²SCAN shows that the coarser mesh displaces its structure, that is corrected in the same way.", "caveats": ["Spin–orbit coupling, which is left out, may narrow this gap. In our tests on 202 insulators with thallium, pooled over methods from PBE and r²SCAN to hybrids and G₀W₀, it took 0.15 eV off the gap in the median, and up to 1.0."]}, "structure": {"cell": {"a": 13.992, "b": 7.419, "c": 16.518, "beta": 109.23}, "sites": [["Tl", "8f", 0.2163, 0.0365, 0.0854], ["Hg", "4e", 0, 0.074, 0.25], ["Hg", "8f", 0.0525, 0.4393, 0.6583], ["Te", "8f", 0.0699, 0.283, 0.4076], ["Te", "8f", 0.1669, 0.1669, 0.7443]], "relaxed_in": "B3LYP", "starting_structure": "a measured one from the Crystallography Open Database", "before_relaxation": {"space_group": "C2/c", "cell": {"a": 12.648, "b": 7.357, "c": 13.701, "beta": 117.48}, "sites": [["Tl", "8f", 0.1516, 0.0912, 0.0383], ["Hg", "4e", 0, 0.1381, 0.25], ["Hg", "8f", 0.0692, 0.3858, 0.6519], ["Te", "8f", 0.1053, 0.3702, 0.4337], ["Te", "8f", 0.185, 0.0987, 0.7702]]}}, "values": {"volume_Å3_per_atom": 44.97, "density_g_per_cm3": 6.24, "formation_energy_eV_per_atom": -0.254, "band_gap_eV": 2.42, "least_direct_gap_eV": 2.51, "magnetic_order": "none"}, "measured": ["Measured at an unlisted temperature: a = 12.648 Å, b = 7.357 Å, c = 13.701 Å and β = 117.48° (Johnsen et al., Chemistry of Materials, 2011; COD 4000819). The relaxed volume is 43.1% larger. In the measured cell, the relaxed fractional coordinates put the farthest atom 0.87 Å from its measured place. One Hg atom's 4 nearest Te in the measured crystal lie at a mean of 2.93 Å, and in the relaxed one the same atoms lie at a mean of 3.45 Å. Either the calculation or the measurement may be at fault, since published coordinates are often much less sure than the cell."], "notes_on_the_results": {"notes": ["Relaxed Tl₂Hg₃Te₄: space group C2/c, 18 atoms in the primitive cell, 44.97 Å³ per atom, 6.24 g/cm³", "Neighbours: Tl has 4 Te at 3.29 to 3.81 Å [TlTe₄, with angles of 79 to 175°; 1 more Te at 4.44 Å]. Hg1 has 4 Te (2 at 2.91 and 2 at 2.97 Å) [HgTe₄ tetrahedron, angles 106 to 116°]. Hg2 has 2 Te at 2.67 and 2.68 Å (172° apart). Te1 has 2 Hg at 2.67 and 2.91 Å (94° apart) and 2 Tl at 3.50 and 3.81 Å. Te2 has 2 Hg at 2.68 and 2.97 Å (98° apart) and 2 Tl at 3.29 and 3.52 Å. The shortest Hg–Hg distance is 3.78 Å.", "The strongest bonds, judged by their lengths, form layers, and the shortest contact between those is Tl–Te at 3.81 Å.", "DFT ends in this structure both from the starting structure and from a learned potential's guess. Those two relaxations were in r²SCAN, from whose result B3LYP went on.", "Formation energy: −0.254 eV per atom, from hcp Tl (space group P6_3/mmc), solid Hg (space group R-3m) and trigonal Te (space group P3_121).", "Magnetism: no moments.", "r²SCAN had relaxed the crystal to 34.04 Å³ per atom.", "Band gap (B3LYP): 2.42 eV, indirect, from a point near k = (0.75, 0.41, −0.53) to Γ. The least direct gap is 2.51 eV, at a point near k = (0.33, 0.44, 0.33). Spin–orbit coupling, which is left out, may narrow this gap. In our tests on 202 insulators with thallium, pooled over methods from PBE and r²SCAN to hybrids and G₀W₀, it took 0.15 eV off the gap in the median, and up to 1.0. On this structure r²SCAN's gap is 1.68 eV, and its least direct gap is 1.77 eV. Here k is in the reciprocal axes of the conventional cell."]}, "run_times": {"this_calculation": ["r²SCAN single point, 3 runs (18 atoms): from 9 s (9 k-points) to 24 s (15 k-points, spin-polarised) on 4 vCPUs (AMD EPYC), summing to 55 s.", "r²SCAN single point (18 atoms, 72 k-points): 46 s on 16 vCPUs (Intel Xeon).", "r²SCAN relaxation, 4 runs (18 atoms): from 9 s (15 k-points, 6 steps) to 23 s (60 k-points, 2 steps) on 16 vCPUs, summing to 69 s.", "B3LYP relaxation (18 atoms, 15 k-points, 13 steps): 8.9 min on 16 vCPUs (Intel Xeon).", "B3LYP relaxation (18 atoms, 9 k-points, 9 steps): 2.2 min on 32 vCPUs (Intel Xeon).", "r²SCAN single point with band energies, 3 runs (18 atoms, 15 k-points): from 14 s (bands at 50 k-points) to 47 s (bands at 68 k-points) on 16 vCPUs, summing to 1.7 min.", "B3LYP single point with band energies (18 atoms, 15 k-points, bands at 6 k-points): 77 s on 32 vCPUs (Intel Xeon).", "Together these used 5.3 vCPU-hours."]}}